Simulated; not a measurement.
{"formula": "BaAu4In2Ga", "space_group": "R-3m", "property": "Mössbauer parameters", "of": {"nucleus": "197Au"}, "method": {"name": "r²SCAN", "program": "dft", "known_error": "Those of linear gold(I) were 11 to 38% too small, and those of square-planar gold(III) up to 1.9 mm/s off, most of all where the measured one is near zero."}, "notes": ["Spin–orbit coupling is left out, which can move the gradients at and beside Au and In. In our tests it moved some heavy elements' by next to nothing, and Bi's in Bi₂Se₃ by over half.", "The line was fitted to shifts from −1.47 to +2.45 mm/s, so one outside that range may be further off."], "values": {"sites": {"Au1": {"isomer_shift_mm_per_s": null, "quadrupole_splitting_mm_per_s": 0.44, "Vzz_1e21_V_per_m2": 4.14, "asymmetry": 0, "Vzz_axis": "along c (towards a neighbouring In)"}, "Au2": {"isomer_shift_mm_per_s": null, "quadrupole_splitting_mm_per_s": 0.87, "Vzz_1e21_V_per_m2": 8.18, "asymmetry": 0, "Vzz_axis": "along c (towards a neighbouring Ga)"}}}, "structure": {"cell": {"a": 4.65, "c": 29.829}, "sites": [["Ba", "3a", 0, 0, 0], ["Au", "6c", 0, 0, 0.1445], ["Au", "6c", 0, 0, 0.4068], ["In", "6c", 0, 0, 0.2434], ["Ga", "3b", 0, 0, 0.5]], "relaxed_in": "r²SCAN", "starting_structure": "a calculated one from the Alexandria database"}, "ground_state": {"method": "r²SCAN", "program": "dft", "energy_above_hull_meV_per_atom": 125, "magnetic_order": "none"}, "notes_on_the_results": {"notes": ["The parameters are for atoms at rest. Velocities are for the γ ray of 77.3 keV. The splitting has the sign of eQVzz, for the ground level's tabulated quadrupole moment Q of +547 mb (Stone, IAEA, INDC(NDS)-0833, 2021). A site's number counts its element's sites in the structure's order.", "At Au1 the isomer shift comes out as +1.65 mm/s.", "At Au2 the isomer shift comes out as +5.52 mm/s.", "By Löwdin's projections in the DFT code, Au1's d orbitals hold 9.66 electrons, and dxy + dx²−y² − (dxz + dyz)/2 − dz² is −0.03, with z along the axis of Vzz; Au2's d orbitals hold 9.66 electrons, and dxy + dx²−y² − (dxz + dyz)/2 − dz² is −0.01, with z along the axis of Vzz. These counts move charge from anions to cations, so they compare only between sites with like neighbours, and to about 0.03 electron. A positive imbalance makes Vzz more positive, but uneven p orbitals, which aren't counted, often outweigh it.", "The isomer shift is against a source in Pt, from the density at the nucleus by a straight line that is fitted to the measured shifts of 12 sites. It misses those by nearly a fifth of their range, so the shift isn't given as a value."]}, "run_times": {"this_property": ["r²SCAN single point with electric field gradients (8 atoms, 2,700 k-points): 90 s on 4 vCPUs (Intel Xeon).", "r²SCAN single point with electric field gradients on a coarser k-mesh as a check (8 atoms, 1,323 k-points): 24 s on 4 vCPUs (Intel Xeon).", "r²SCAN single point (8 atoms, 578 k-points): 47 s on 4 vCPUs (Intel Xeon).", "Together these used 11 vCPU-minutes."]}}